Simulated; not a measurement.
{"formula": "Ba2IrO4", "space_group": "I4_1/acd", "property": "band gap", "method": {"name": "HSE06, without phonons or spin–orbit coupling", "program": "dft", "known_error": "In our tests HSE06 and r²SCAN disagreed on which magnets are half-metals, as on Co₂MnSi and Co₂FeSi, and we have no test of one spin's gap against measurement."}, "notes": ["HSE06 exaggerates a metal's splitting of the spins, and can make a half-metal of one that really has no such gap, or no moments.", "The calculation keeps the crystal's symmetry, so it could miss a gap that needs orbitals or charges to order, or atoms to pair.", "Spin–orbit coupling, which is left out, can open a gap in a partly filled 4d or 5d shell.", "An atomic sphere holds only a third to three quarters of a 4d or 5d ion's spin.", "The remaining notes are on the crystal's structure and ground state.", "Without a U, r²SCAN can turn an insulating oxide or halide with moments into a metal.", "The magnetic orders were compared without spin–orbit coupling, which is strong on Ir, and can change which is lowest.", "r²SCAN can give a metal moments that are too large, or that the real one lacks, and can choose the wrong order."], "caution": "The crystal's structure or ground state is in some doubt; see the notes after the results.", "values": {"band_gap_eV": 0.0, "gap_of_one_spin_eV": 1.63, "sizes_of_the_largest_moments_within_atomic_spheres_μB": {"Ir": 0.47, "O": 0.13}}, "measured": ["Measured on Ba2IrO4 (I4/mmm): band gap 0.11 eV (film, 295 K, optical absorption edge).", "Measured on Ba2IrO4 (I4/mmm): ordered moment 0.34 μB (for Ir, muon spin rotation)."], "structure": {"origin_choice": 2, "cell": {"a": 5.668, "c": 26.893}, "sites": [["Ba", "16d", 0, 0.25, 0.052], ["Ir", "8a", 0, 0.25, 0.375], ["O", "16d", 0, 0.25, 0.2983], ["O", "16f", 0.226, 0.476, 0.125]], "relaxed_in": "r²SCAN", "starting_structure": "a guess, made by putting other elements into another crystal's structure, and relaxing or resizing it with learned potentials"}, "ground_state": {"method": "r²SCAN", "program": "dft", "energy_above_hull_meV_per_atom": 12, "band_gap_eV": 0.0, "band_gap_with_spin_orbit_eV": 0.0, "magnetic_order": "ferromagnetic", "kind_of_order_is_decided_in_this_method": false}, "notes_on_the_results": {"notes": ["The bands touch, cross or nearly do, so any gap is under 0.05 eV.", "The band edges aren't followed once the gap has closed, so how far the bands overlap or have crossed is unknown.", "It is a half-metal in HSE06: the majority spin has a gap of 1.63 eV, with the Fermi level about 0.5 eV above the gap's lower edge.", "In r²SCAN it isn't a half-metal.", "The remaining notes are on the crystal's structure and ground state.", "The magnetic order is undecided, since the lowest states are too close to rank with confidence.", "Spin–orbit coupling takes the ground state's largest spin moment from 0.46 to 0.29 μB."]}, "run_times": {"this_property": ["HSE06 single point with band energies, 2 runs (28 atoms, 49 k-points, bands at 12 k-points, spin-polarised): 18 to 21 min each on 32 vCPUs (AMD EPYC).", "PBEsol+U single point, 4 runs (28 atoms, 9 k-points, spin-polarised): 14 to 19 s each on 4 vCPUs (AMD EPYC), summing to 66 s.", "PBEsol+U search for the lowest filling of the orbitals (28 atoms, 9 k-points, spin-polarised, light settings): 6.5 min on 4 vCPUs (AMD EPYC).", "Together these used 21 vCPU-hours."]}}